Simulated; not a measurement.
{"series": "Core levels of the products of the adsorption of compounds of Ta on Ir(111), with a quarter layer of O in fcc hollows (2×2)", "what_changes": "the ligands", "about": "These values are gathered from the members' own records, and the series may have further members that aren't given here. A pair of members is compared in the methods that have both. The methods disagree on it if two put it in opposite orders, each by more than any stated margin, and it's otherwise too close to tell if one is within that margin. Signs are counted likewise. A percentage is null where the mean size is within the margin. Agreement between methods doesn't show that they're right.", "quantities": [{"quantity": "Ta 4f7/2 binding energy from the Fermi level, in eV", "methods_and_checks": ["Plane-wave PAW DFT in VASP 6.6.1, as the difference of total energies with and without a core hole, corrected on a surface for the hole's periodic images. Each functional takes the same structure, which r²SCAN+rVV10 in our DFT code relaxed, mostly from a learned potential's proposal. Each element's binding energies are tied to one measured line, so the functionals' agreement on their size shows little, and it's their changes between members that test them. The runs have a frozen core, and on our test molecules r²SCAN's 2p shifts of Al, Si, P and S were on average 6 to 7% larger than all-electron PySCF's, by up to 0.6 eV, and some metals' were off by as large a share or more. A small shift whose initial- and final-state parts nearly cancel can be off by a larger one. A member with unlike atoms of an element gives the sort that its note names. Unless the quantity names an element, that atom can be of another element from one member to the next, as the one that binds comes first. Outside metals each face has its own zero, its vacuum level, so a change of binding energy between faces includes that of their potentials, and spectra wouldn't show it as it stands. Members can differ in their site and coverage, and their own records have the known errors."], "members": [{"member": "TaCl5", "note": "4f7/2 of Ta in Cl4Ta, bonded to 4 Cl, and to O and 2 Ir of the surface; its sort is unchecked against measurements", "r²SCAN": 24.39, "RPBE": 24.13, "PBEsol": 24.05}, {"member": "Ta(NMe2)5", "note": "4f7/2 of Ta in C10H28N5Ta, bonded to 5 N, and to O of the surface; its sort is unchecked against measurements", "r²SCAN": 24.37, "RPBE": 24.07, "PBEsol": 23.9}], "agreement": {"margin": 0.1, "all methods": {"on_each_member's_sign": {"agree": 2, "disagree": 0}, "on_each_pair's_order": {"agree": 0, "disagree": 0, "too_close_to_tell": 1}}, "RPBE against r²SCAN": {"on_each_member's_sign": {"agree": 2, "disagree": 0}, "on_each_pair's_order": {"agree": 0, "disagree": 0, "too_close_to_tell": 1}, "mean_difference": -0.28, "mean_absolute_difference_as_percent_of_the_mean_size": 1.1, "mean_absolute_difference_in_changes_between_members_as_percent_of_their_mean_size": null}, "PBEsol against r²SCAN": {"on_each_member's_sign": {"agree": 2, "disagree": 0}, "on_each_pair's_order": {"agree": 0, "disagree": 0, "too_close_to_tell": 1}, "mean_difference": -0.405, "mean_absolute_difference_as_percent_of_the_mean_size": 1.7, "mean_absolute_difference_in_changes_between_members_as_percent_of_their_mean_size": null}}}, {"quantity": "shift of the named atom's line from the free molecule's, in eV", "methods_and_checks": ["Plane-wave PAW DFT in VASP 6.6.1, as the difference of total energies with and without a core hole, corrected on a surface for the hole's periodic images. Each functional takes the same structure, which r²SCAN+rVV10 in our DFT code relaxed, mostly from a learned potential's proposal. Each element's binding energies are tied to one measured line, so the functionals' agreement on their size shows little, and it's their changes between members that test them. The runs have a frozen core, and on our test molecules r²SCAN's 2p shifts of Al, Si, P and S were on average 6 to 7% larger than all-electron PySCF's, by up to 0.6 eV, and some metals' were off by as large a share or more. A small shift whose initial- and final-state parts nearly cancel can be off by a larger one. A member with unlike atoms of an element gives the sort that its note names. Unless the quantity names an element, that atom can be of another element from one member to the next, as the one that binds comes first. Outside metals each face has its own zero, its vacuum level, so a change of binding energy between faces includes that of their potentials, and spectra wouldn't show it as it stands. Members can differ in their site and coverage, and their own records have the known errors."], "members": [{"member": "TaCl5", "note": "4f7/2 of Ta in Cl4Ta, bonded to 4 Cl, and to O and 2 Ir of the surface; counted from free TaCl5's Ta bonded to 5 Cl; its sort is unchecked against measurements", "r²SCAN": -3.75, "RPBE": -3.7, "PBEsol": -3.47}, {"member": "Ta(NMe2)5", "note": "4f7/2 of Ta in C10H28N5Ta, bonded to 5 N, and to O of the surface; counted from free Ta(NMe2)5's Ta bonded to 5 N; its sort is unchecked against measurements", "r²SCAN": 0.7, "RPBE": 0.53, "PBEsol": 0.73}], "agreement": {"margin": 0.1, "all methods": {"on_each_member's_sign": {"agree": 2, "disagree": 0}, "on_each_pair's_order": {"agree": 1, "disagree": 0}}, "RPBE against r²SCAN": {"on_each_member's_sign": {"agree": 2, "disagree": 0}, "on_each_pair's_order": {"agree": 1, "disagree": 0}, "mean_difference": -0.06, "mean_absolute_difference_as_percent_of_the_mean_size": 4.9, "mean_absolute_difference_in_changes_between_members_as_percent_of_their_mean_size": 4.9}, "PBEsol against r²SCAN": {"on_each_member's_sign": {"agree": 2, "disagree": 0}, "on_each_pair's_order": {"agree": 1, "disagree": 0}, "mean_difference": 0.155, "mean_absolute_difference_as_percent_of_the_mean_size": 7.0, "mean_absolute_difference_in_changes_between_members_as_percent_of_their_mean_size": 5.6}}}, {"quantity": "shift from the substrate's own line, of a surface atom that the species has changed, in eV", "methods_and_checks": ["Plane-wave PAW DFT in VASP 6.6.1, as the difference of total energies with and without a core hole, corrected on a surface for the hole's periodic images. Each functional takes the same structure, which r²SCAN+rVV10 in our DFT code relaxed, mostly from a learned potential's proposal. Each element's binding energies are tied to one measured line, so the functionals' agreement on their size shows little, and it's their changes between members that test them. The runs have a frozen core, and on our test molecules r²SCAN's 2p shifts of Al, Si, P and S were on average 6 to 7% larger than all-electron PySCF's, by up to 0.6 eV, and some metals' were off by as large a share or more. A small shift whose initial- and final-state parts nearly cancel can be off by a larger one. A member with unlike atoms of an element gives the sort that its note names. Unless the quantity names an element, that atom can be of another element from one member to the next, as the one that binds comes first. Outside metals each face has its own zero, its vacuum level, so a change of binding energy between faces includes that of their potentials, and spectra wouldn't show it as it stands. Members can differ in their site and coverage, and their own records have the known errors."], "members": [{"member": "TaCl5", "note": "4f7/2 of surface Ir bonded to 9 Ir, and to Cl of the species; its sort is unchecked against measurements", "r²SCAN": -0.29, "RPBE": -0.28, "PBEsol": -0.27}, {"member": "Ta(NMe2)5", "note": "4f7/2 of surface Ir bonded to H and 9 Ir, and to C of the species; its sort is unchecked against measurements", "r²SCAN": -0.56, "RPBE": -0.54, "PBEsol": -0.54}], "agreement": {"margin": 0.1, "all methods": {"on_each_member's_sign": {"agree": 2, "disagree": 0}, "on_each_pair's_order": {"agree": 1, "disagree": 0}}, "RPBE against r²SCAN": {"on_each_member's_sign": {"agree": 2, "disagree": 0}, "on_each_pair's_order": {"agree": 1, "disagree": 0}, "mean_difference": 0.015, "mean_absolute_difference_as_percent_of_the_mean_size": 3.5, "mean_absolute_difference_in_changes_between_members_as_percent_of_their_mean_size": 3.7}, "PBEsol against r²SCAN": {"on_each_member's_sign": {"agree": 2, "disagree": 0}, "on_each_pair's_order": {"agree": 1, "disagree": 0}, "mean_difference": 0.02, "mean_absolute_difference_as_percent_of_the_mean_size": 4.7, "mean_absolute_difference_in_changes_between_members_as_percent_of_their_mean_size": 0.0}}}]}